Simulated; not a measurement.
{"formula": "Fe3Al2Si3", "space_group": "P-1", "property": "point defect", "of": {"defect": "N on Si's site", "site": ["Si", "2i", 0.1802, 0.9771, 0.8876]}, "method": {"name": "r²SCAN supercell at one k-point, searched from several starting structures in PBEsol, corrected for its size, and set against HSE06's band edges", "program": "VASP 6.6.1, with our DFT code for the band edges and the permittivity, and pydefect 0.10.1 for the correction", "known_error": "Twenty donors' levels were 0.15 eV from measured ones on average, but the seven deeper than 0.1 eV were 0.4 off and the worst 1.4; formation energies were 0.5 eV off for Schottky and Frenkel pairs, nearly all in halides, and a like calculation of neutral oxygen vacancies was 0.8 eV off."}, "notes": ["Charges from +3 to −3 were calculated, in a supercell of 80 atoms whose images lie 9.9 Å apart. There, at one mean-value k-point, away from Γ, VASP relaxed 27 defect structures with PBEsol, and then, with r²SCAN, the best at each charge that the defect held. A relaxation stops, often at its first step in the second functional, once it is predicted to gain under 4 meV more in the first or 8 meV in the second, and that gain is counted. One that runs out of steps may have up to 50 meV left. The size correction (after Kumagai and Oba) uses a static permittivity of 37 to 49 by axis, from our DFT code's perturbation theory with r²SCAN. That functional gives this crystal a direct gap of only 0.43 eV, so the permittivity is a rough one, from a coarse k-mesh that avoids the points of high symmetry. Of three sites it is on the one that is lowest at a charge of +1, by 0.09 and 0.33 eV in PBEsol. Its other charges were started only there, and on another site its levels may differ.", "Only the nearest neighbours are listed, so longer bonds may be left out.", "The remaining notes are on the crystal's structure and ground state.", "In an intermetallic compound, boride, carbide or silicide of a transition metal, the gap in r²SCAN can be too wide as well as too narrow."], "caution": "Some of these results are doubtful; see the notes after them.", "structure": {"cell": {"a": 4.561, "b": 6.27, "c": 7.392, "alpha": 101.84, "beta": 106.79, "gamma": 100.59}, "sites": [["Fe", "2i", 0.0392, 0.2913, 0.4143], ["Fe", "2i", 0.1345, 0.3181, 0.0569], ["Fe", "2i", 0.3645, 0.028, 0.2328], ["Al", "2i", 0.0505, 0.6443, 0.272], ["Al", "2i", 0.4135, 0.6749, 0.0511], ["Si", "2i", 0.1802, 0.9771, 0.8876], ["Si", "2i", 0.2752, 0.0411, 0.5322], ["Si", "2i", 0.4582, 0.587, 0.6521]], "relaxed_in": "r²SCAN", "starting_structure": "a measured one from the Crystallography Open Database"}, "values": {"stable_charges": null, "transition_levels": null, "formation_energy_with_fermi_level_at_valence_band_top_eV": null, "formation_energy_with_fermi_level_in_mid_gap_eV": null}, "ground_state": {"method": "r²SCAN", "program": "our DFT code", "energy_above_hull_meV_per_atom": 0, "magnetic_order": "none"}, "notes_on_the_results": {"notes": ["Each charge that seems stable turns on an energy that this method can't give, so none of the numbers below is settled.", "The band edges are HSE06's, by our DFT code, 1.0 eV apart. Aligned by the mean electrostatic potential, HSE06's valence-band top lies 0.25 eV below r²SCAN's, and its conduction-band bottom 0.36 eV above r²SCAN's, whose gap is 0.39 eV with the supercell's settings. Unless it is said below, a deep level stays put while those edges move, so its depth changes by that edge's shift.", "As the Fermi level rises through the gap, the defect's charge goes from +1 to −3. (+1/−3) isn't settled: at a charge of 0, its electron might trap itself in so polar a crystal, and no distortion that would trap it was calculated. The charge of +1 may not be stable at all, since the state at a charge of −2 may lie lower. The charge of −3 may not be stable at all, since the state at a charge of 0 may lie lower.", "At a charge of +1, it has 5 Fe at 1.88 to 2.39 Å, 1 Si at 2.37 Å and 1 Al at 2.79 Å, where Si had 6 Fe at 2.31 to 2.49 Å, 2 Al at 2.45 to 2.67 Å and 1 Si at 2.66 Å, and lies 0.6 Å off the site. At a charge of −3, it has 2 Al at 1.84 to 1.96 Å, 2 Fe at 1.87 to 2.00 Å and 1 Si at 1.87 Å, where Si had 6 Fe at 2.31 to 2.49 Å, 2 Al at 2.45 to 2.67 Å and 1 Si at 2.66 Å, and lies 1.5 Å off the site.", "Formation energy: 5.78 eV with the Fermi level in mid-gap (5.39 eV at the valence-band top and 4.28 eV at the conduction-band bottom), under the conditions of growth that favour the defect most, with chemical potentials, counted from the elements at 0 K, of −3.03 eV for N and −0.33 eV for Si, in equilibrium with solid FeAl₂ (structure by analogy), solid Fe₆AlSi₅ (structure by analogy) and solid AlN from the Materials Project.", "Not every starting structure settled in the search for a distortion that traps a hole at a charge of −3, so a lower state at a charge of −2 may have been missed.", "These further numbers aren't settled. States at a charge of 0 and −2 aren't counted, since a carrier might trap itself more deeply. If they are counted, then by r²SCAN's own states, at +1, 0, −1, −2 and −3, (+1/0) lies 0.33 eV above the valence-band top, (0/−2) lies 0.48 eV above the valence-band top and (−2/−3) lies 0.41 eV below the conduction-band bottom. The formation energy in mid-gap is then 5.69 eV, under the conditions of growth that favour the defect most."]}, "run_times": {"this_property": ["Our DFT code, r²SCAN single point (16 atoms, 60 k-points): 6 s on 4 vCPUs (AMD EPYC).", "Our DFT code, HSE06 single point with band energies (16 atoms, 96 k-points, bands at 4 k-points): 4.7 min on 16 vCPUs (Intel Xeon).", "Our DFT code, r²SCAN single point with band energies (16 atoms, 112 k-points, bands at 4 k-points): 5 s on 16 vCPUs (AMD EPYC).", "Our DFT code, r²SCAN DFPT permittivity and Born charges with their ground state (16 atoms, 45 k-points): 81 s on 16 vCPUs (AMD EPYC).", "Our DFT code, r²SCAN DFPT Γ-point phonons with their ground state (16 atoms, 45 k-points): 42 s on 16 vCPUs (Intel Xeon).", "pydefect, finite-size charge corrections, 28 runs: 2 to 4 s each on 4 vCPUs, summing to 66 s.", "Its runs, timed or not, include those on the perfect crystal, and any on an element, but not those behind its hull of competing phases."]}}